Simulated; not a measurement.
{"material": "amorphous SiO₂/largely crystalline HfO₂ with an oxide layer of 50% Ce and 50% Li", "family": "dipole layers between amorphous silica and largely crystalline hafnia", "design": {"dopant": "Li", "codopant": "Ce", "share": 50}, "added_cations_1e14_per_cm2": {"Ce": 3.63, "Li": 3.63}, "method": "Learned potentials made this structure. NEP89 quenched the two films, and PET-MAD relaxed them, and then, with every mass set to 25 u, melted the middle of the stack at 5000 K, held it at 3200 K for 4.5 ps, cooled it to 1400 K in 9 ps and then to 100 K, and relaxed it. r²SCAN at 500 eV (PAW, Γ point, dipole correction) then relaxed it for up to 12 steps, towards 0.12 eV/Å. Atoms tagged 0 stayed where the potentials put them, and those tagged 2 moved as one body. The undoped stacks' and crystalline oxides' values were calculated beforehand in the DFT code, with the same PAW files. A threshold shift is the vacuum step of a blank, which is the same stack with a layer of HfO₂, less this stack's.", "check_against_measurements": "This method missed its check: for six elements, differences between mean shifts were 0.32 V off, where 0.25 was allowed and predicting no change gives 0.44. That supports a large change's direction, and not its size. The other quantities are unchecked. No measured shift was compared for Ce. No measured shift was compared for Li.", "limits": "There is no silicon channel, gate metal or fixed charge, and the layer was put at the interface by hand. The potentials have no explicit long-range electrostatics. PET-MAD's energies favour large dipoles more than r²SCAN's do, so it probably exaggerates differences between layers. The slab's free faces can set its gap. The melt's height is fixed by an assumed volume for each oxide, which the added thickness mostly repeats.", "note": "This is one small glass. Its step scatters from glass to glass by 0.6 to 1.2 V, depending on the layer, so only the mean of many is a prediction. A state's shares are as the DFT code divides it among the atoms, and another division would give other shares.", "zero_of_the_shifts": "The blank only adds HfO₂ to HfO₂, which should shift nothing, yet its vacuum step lies 0.26 ± 0.05 V from that of the stack with no layer, for an unknown cause. So the zero of these shifts is unsure by about that much, and those from the blank were mostly more negative than the measured ones.", "threshold_shift_of_all_cells_V": {"mean": -0.729, "standard_error": 0.064, "cells": 121, "mean_from_the_stack_with_no_layer": -0.467}, "r2SCAN": {"vacuum_step_hafnia_less_silica_eV": 0.12, "slab_gap_eV": 1.37, "highest_filled_state_shares": {"O": 0.95, "Si": 0.0, "Hf": 0.04, "Li": 0.0, "Ce": 0.0}, "lowest_empty_state_shares": {"O": 0.04, "Si": 0.0, "Hf": 0.0, "Li": 0.0, "Ce": 0.96}, "threshold_shift_V": -1.136, "largest_force_left_eV_per_angstrom": 0.087, "dopants": {"Ce": {"effective_coordination_number": 4.93, "oxygen_bond_angstrom": 2.24, "share_of_its_oxygens_on_Si": 0.45, "share_of_its_oxygens_on_Hf": 0.5}, "Li": {"effective_coordination_number": 3.15, "oxygen_bond_angstrom": 1.984, "share_of_its_oxygens_on_Si": 0.58, "share_of_its_oxygens_on_Hf": 0.42}}, "Si_O_Si_bridges": 44, "oxygens_on_one_Si": 8, "O_O_bonds": 0}, "structure_from_the_learned_potentials": {"cell_angstrom": [10.5, 10.5, 29.0], "elements": "O Si O O O Si Si Si Si O O Si O O O O Si O O O O O O Si O Si O O O O O Si O O O O Si O O Si O O Si O Si Si O O O Si Si Si Si O Si Si O Si O O O Si Si O O O O O O O O O O Hf O O O Hf Hf Hf O O O Hf O O O O Hf Hf Hf Hf O Hf Hf O O O O O Hf Hf O O O Hf Hf Hf O O O O O O O Hf O O O O O O O Hf O O Hf Hf Hf O O Hf O O O O Hf O O O O O O Hf O O O O Li Ce O O O Li Ce Li O Ce Ce Li O O", "tags": "100111011111110000011000110101110111101010111000010100011101000001110001222211122121211111112122112221212221222211121112211212122111221122112212111111111111111111", "positions_angstrom": [[6.056, 7.937, 14.59], [4.524, 10.298, 6.14], [1.972, 4.996, 6.686], [3.812, 10.444, 10.414], [2.53, 5.485, 11.28], [4.542, 3.0, 12.523], [3.104, 3.962, 7.256], [9.308, 7.806, 12.319], [7.912, 10.486, 11.498], [0.907, 8.974, 10.351], [9.024, 6.685, 13.404], [1.316, 9.157, 11.961], [4.105, 1.411, 12.486], [7.396, 4.387, 11.096], [4.598, 0.019, 7.778], [3.506, 0.895, 5.477], [0.924, 6.164, 7.152], [7.426, 4.479, 6.533], [9.435, 8.549, 8.85], [9.849, 7.005, 10.961], [8.668, 3.55, 13.216], [1.912, 10.171, 7.082], [0.801, 6.593, 8.721], [9.848, 1.529, 6.484], [0.072, 8.664, 12.92], [5.799, 7.3, 10.275], [3.828, 8.836, 5.916], [0.407, 2.644, 12.393], [4.62, 3.964, 6.589], [6.125, 2.892, 12.817], [4.618, 6.236, 10.08], [0.062, 7.73, 9.677], [3.237, 8.404, 8.435], [6.703, 5.297, 13.521], [5.449, 8.709, 9.564], [2.411, 7.986, 12.088], [4.727, 0.064, 11.811], [7.57, 10.186, 7.734], [5.984, 7.479, 11.868], [2.565, 8.672, 6.96], [8.625, 1.026, 12.492], [9.697, 3.078, 6.891], [7.221, 4.073, 12.672], [4.582, 9.362, 12.883], [5.189, 7.86, 13.236], [2.15, 1.126, 6.36], [9.974, 0.565, 7.798], [9.91, 5.659, 6.768], [6.497, 2.114, 7.12], [3.688, 4.95, 10.254], [7.138, 0.727, 6.55], [9.554, 2.168, 13.183], [8.919, 4.444, 7.239], [8.658, 4.427, 8.858], [4.135, 9.626, 9.063], [7.299, 4.928, 9.601], [6.307, 0.244, 11.446], [2.567, 6.468, 12.599], [6.092, 4.233, 8.736], [1.674, 0.144, 12.357], [2.488, 2.455, 7.256], [8.942, 10.105, 8.616], [6.124, 3.7, 7.192], [1.508, 7.546, 6.478], [8.492, 1.073, 5.705], [7.103, 6.55, 9.627], [8.629, 0.26, 10.062], [8.211, 8.949, 11.935], [3.309, 4.565, 8.722], [6.03, 0.002, 5.604], [0.724, 1.404, 5.627], [4.323, 3.672, 11.044], [3.606, 2.754, 21.705], [5.356, 3.87, 21.986], [0.11, 5.281, 21.504], [5.35, 5.241, 23.455], [1.883, 4.197, 19.887], [7.113, 0.25, 19.353], [7.104, 5.513, 19.377], [7.109, 1.288, 23.096], [7.107, 0.031, 21.514], [8.853, 1.401, 19.676], [1.855, 10.491, 23.468], [5.397, 2.809, 18.232], [7.104, 8.005, 21.697], [5.345, 6.629, 19.712], [3.743, 6.779, 17.726], [6.977, 6.873, 17.738], [1.895, 8.079, 18.008], [3.57, 0.288, 19.337], [0.167, 5.434, 19.354], [1.831, 2.615, 17.565], [3.595, 5.281, 21.505], [8.859, 2.854, 18.263], [8.86, 3.869, 21.989], [8.853, 5.244, 23.456], [8.83, 9.372, 19.762], [5.381, 1.386, 19.672], [8.862, 10.492, 23.466], [5.357, 10.492, 23.469], [5.354, 9.122, 21.996], [3.544, 5.428, 19.381], [3.604, 0.03, 21.512], [1.822, 1.394, 19.323], [0.109, 2.754, 21.707], [3.6, 6.532, 23.09], [1.857, 3.872, 21.993], [0.115, 0.237, 19.33], [0.108, 0.032, 21.508], [0.103, 8.006, 21.7], [5.36, 2.434, 23.516], [1.849, 7.685, 23.52], [5.286, 5.036, 15.869], [8.834, 6.612, 19.521], [9.165, 5.251, 15.701], [3.608, 1.285, 23.096], [3.79, 1.659, 17.758], [5.33, 4.098, 19.807], [3.538, 4.121, 17.795], [1.859, 2.434, 23.523], [5.355, 7.682, 23.518], [0.129, 9.37, 17.79], [10.12, 1.636, 14.588], [7.102, 6.535, 23.085], [1.862, 3.72, 15.756], [7.099, 5.28, 21.5], [5.319, 8.071, 18.317], [8.855, 9.122, 21.992], [0.109, 1.283, 23.096], [7.109, 1.677, 17.811], [3.638, 9.312, 17.924], [8.85, 8.084, 18.09], [7.111, 2.755, 21.702], [8.85, 7.684, 23.517], [5.382, 9.372, 19.868], [1.834, 9.397, 19.804], [1.853, 9.122, 21.993], [3.602, 8.005, 21.706], [0.054, 6.839, 17.726], [0.132, 3.997, 17.963], [1.853, 5.242, 23.466], [8.858, 2.435, 23.523], [7.0, 9.374, 17.8], [0.103, 6.536, 23.09], [1.448, 5.903, 13.608], [1.874, 6.677, 19.467], [1.897, 1.158, 15.997], [10.374, 1.556, 17.667], [1.073, 1.395, 11.163], [0.022, 6.817, 15.321], [4.001, 6.678, 13.434], [1.928, 7.461, 16.006], [3.589, 3.595, 13.668], [10.245, 4.998, 12.699], [3.36, 5.331, 15.695], [7.155, 9.105, 15.726], [8.713, 7.993, 16.003], [1.898, 2.002, 14.18], [7.25, 6.031, 15.453], [0.038, 0.517, 16.146], [7.161, 4.156, 17.867], [8.844, 4.118, 19.866]]}, "structure_after_r2SCAN": {"cell_angstrom": [10.5, 10.5, 29.0], "elements": "O Si O O O Si Si Si Si O O Si O O O O Si O O O O O O Si O Si O O O O O Si O O O O Si O O Si O O Si O Si Si O O O Si Si Si Si O Si Si O Si O O O Si Si O O O O O O O O O O Hf O O O Hf Hf Hf O O O Hf O O O O Hf Hf Hf Hf O Hf Hf O O O O O Hf Hf O O O Hf Hf Hf O O O O O O O Hf O O O O O O O Hf O O Hf Hf Hf O O Hf O O O O Hf O O O O O O Hf O O O O Li Ce O O O Li Ce Li O Ce Ce Li O O", "tags": "100111011111110000011000110101110111101010111000010100011101000001110001222211122121211111112122112221212221222211121112211212122111221122112212111111111111111111", "positions_angstrom": [[5.963, 7.81, 14.593], [4.524, 10.298, 6.14], [1.972, 4.996, 6.686], [3.785, 10.422, 10.407], [2.505, 5.463, 11.2], [4.553, 2.944, 12.442], [3.104, 3.962, 7.256], [9.246, 7.747, 12.235], [7.879, 10.469, 11.462], [0.888, 8.972, 10.318], [8.914, 6.614, 13.278], [1.269, 9.135, 11.926], [4.085, 1.365, 12.459], [7.397, 4.42, 11.098], [4.598, 0.019, 7.778], [3.506, 0.895, 5.477], [0.924, 6.164, 7.152], [7.426, 4.479, 6.533], [9.435, 8.549, 8.85], [9.831, 6.967, 10.896], [8.587, 3.53, 13.248], [1.912, 10.171, 7.082], [0.801, 6.593, 8.721], [9.848, 1.529, 6.484], [0.025, 8.589, 12.865], [5.81, 7.292, 10.259], [3.828, 8.836, 5.916], [0.284, 2.656, 12.295], [4.62, 3.964, 6.589], [6.132, 2.811, 12.703], [4.636, 6.218, 10.085], [0.056, 7.72, 9.657], [3.237, 8.404, 8.435], [6.542, 5.214, 13.525], [5.447, 8.699, 9.55], [2.378, 7.976, 12.041], [4.708, 0.016, 11.794], [7.57, 10.186, 7.734], [6.011, 7.454, 11.851], [2.565, 8.672, 6.96], [8.553, 1.001, 12.483], [9.697, 3.078, 6.891], [7.164, 4.054, 12.655], [4.57, 9.304, 12.852], [5.17, 7.792, 13.202], [2.15, 1.126, 6.36], [9.974, 0.565, 7.798], [9.91, 5.659, 6.768], [6.497, 2.114, 7.12], [3.702, 4.934, 10.237], [7.138, 0.727, 6.55], [9.482, 2.156, 13.15], [8.919, 4.444, 7.239], [8.658, 4.427, 8.858], [4.135, 9.626, 9.063], [7.3, 4.934, 9.598], [6.277, 0.206, 11.396], [2.522, 6.442, 12.51], [6.092, 4.233, 8.736], [1.58, 0.138, 12.299], [2.488, 2.455, 7.256], [8.942, 10.105, 8.616], [6.124, 3.7, 7.192], [1.508, 7.546, 6.478], [8.492, 1.073, 5.705], [7.109, 6.556, 9.589], [8.631, 0.282, 10.048], [8.192, 8.927, 11.843], [3.309, 4.565, 8.722], [6.03, 0.002, 5.604], [0.724, 1.404, 5.627], [4.323, 3.626, 10.974], [3.633, 2.966, 21.377], [5.383, 4.082, 21.658], [0.136, 5.492, 21.176], [5.377, 5.453, 23.127], [1.896, 4.41, 19.598], [7.121, 0.494, 19.024], [7.137, 5.729, 19.088], [7.136, 1.499, 22.768], [7.134, 0.242, 21.186], [8.858, 1.614, 19.38], [1.882, 10.703, 23.14], [5.457, 3.081, 17.72], [7.131, 8.216, 21.369], [5.37, 6.875, 19.432], [3.86, 6.918, 17.35], [6.98, 7.056, 17.45], [1.926, 8.305, 17.695], [3.65, 0.526, 19.007], [0.209, 5.638, 19.063], [1.805, 2.795, 17.362], [3.622, 5.493, 21.176], [8.913, 3.056, 17.967], [8.887, 4.081, 21.661], [8.88, 5.456, 23.128], [8.88, 9.589, 19.443], [5.424, 1.611, 19.276], [8.889, 10.703, 23.138], [5.384, 10.704, 23.141], [5.381, 9.334, 21.668], [3.577, 5.662, 19.078], [3.63, 0.242, 21.184], [1.868, 1.581, 19.053], [0.136, 2.966, 21.379], [3.627, 6.744, 22.762], [1.884, 4.083, 21.665], [0.136, 0.419, 19.042], [0.135, 0.244, 21.18], [0.13, 8.218, 21.372], [5.387, 2.646, 23.187], [1.876, 7.896, 23.191], [5.315, 4.389, 15.943], [8.853, 6.837, 19.233], [9.233, 5.281, 15.525], [3.635, 1.497, 22.768], [3.815, 1.929, 17.427], [5.376, 4.323, 19.354], [3.289, 4.374, 17.521], [1.886, 2.646, 23.195], [5.381, 7.894, 23.19], [0.149, 9.559, 17.452], [10.097, 1.619, 14.518], [7.128, 6.746, 22.757], [1.867, 3.764, 15.466], [7.126, 5.492, 21.172], [5.342, 8.277, 18.004], [8.882, 9.334, 21.664], [0.136, 1.495, 22.768], [7.161, 1.934, 17.456], [3.669, 9.509, 17.611], [8.883, 8.286, 17.814], [7.138, 2.967, 21.374], [8.877, 7.896, 23.188], [5.404, 9.602, 19.536], [1.841, 9.594, 19.47], [1.879, 9.334, 21.665], [3.629, 8.217, 21.378], [0.091, 7.03, 17.463], [0.182, 4.193, 17.682], [1.88, 5.454, 23.138], [8.885, 2.647, 23.194], [7.044, 9.564, 17.488], [0.13, 6.748, 22.761], [1.403, 5.86, 13.494], [1.939, 6.897, 19.138], [1.906, 1.188, 15.826], [10.405, 1.737, 17.413], [0.836, 1.345, 11.098], [0.049, 6.968, 15.118], [3.973, 6.614, 13.315], [1.926, 7.679, 15.707], [3.621, 3.603, 13.558], [10.221, 4.879, 12.745], [3.474, 5.233, 15.49], [7.156, 9.071, 15.502], [8.74, 8.068, 15.742], [1.872, 1.992, 14.035], [7.3, 5.874, 15.452], [0.064, 0.527, 16.014], [7.362, 4.458, 17.503], [8.88, 4.336, 19.557]]}, "run_times": ["melt and quench of 2 cells with the learned potential PET-MAD, 64 runs (162 atoms): 2,129 to 5,358 s each on 4 vCPUs (AMD EPYC, Intel Xeon).", "r²SCAN relaxation, 128 runs (162 atoms): 332 to 5,263 s each on 16 vCPUs (AMD EPYC, Intel Xeon).", "HSE06 single point, 4 runs (162 atoms): 456 to 1,578 s each on 16 vCPUs (AMD EPYC, Intel Xeon)."]}